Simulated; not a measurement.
{"formula": "Ba3Ti2O7", "space_group": "Fmm2", "property": "dielectric response", "method": {"name": "r²SCAN perturbation theory, at 0 K", "program": "dft", "known_error": "In our tests against measurements, in r²SCAN, electronic permittivities under 5, in transition metals' compounds, were typically 10% off (4 crystals), and static ones from 20 to 40 were 16% off (20, mostly measured at room temperature)."}, "notes": ["The indices and the reflectance, at normal incidence, hold well below the gap and above the vibrations, and the polarisability is by Clausius and Mossotti's relation. A single permittivity is a mean over directions, and the single index and the reflectance follow from the mean electronic permittivity. The principal indices are listed lowest first, and the birefringence is their spread.", "Tensors have x along a and y in the plane of a and b, and a Born tensor is that of the atom at its site's listed position, with a row for each direction of the field. An element's sites are numbered in the structure's order.", "The listed frequencies are harmonic, at Γ and transverse, with each degenerate set given once. Stability away from Γ wasn't calculated.", "The static permittivity is for a cell that keeps its shape, so it leaves out any part from a piezoelectric strain.", "The remaining notes are on the crystal's structure and ground state.", "The gap in r²SCAN is typically 20 to 30% too narrow, by our tests."], "values": {"static_permittivity": 35.7, "electronic_permittivity": 4.87, "ionic_permittivity": 30.8, "refractive_index": 2.21, "principal_refractive_indices": [2.185, 2.209, 2.23], "birefringence": 0.045, "reflectance_below_the_gap": 0.142, "electronic_polarisability_Å3_per_formula_unit": 23.3, "static_permittivity_tensor": [[48.6, 0, 0], [0, 26.8, 0], [0, 0, 31.7]], "electronic_permittivity_tensor": [[4.97, 0, 0], [0, 4.88, 0], [0, 0, 4.77]], "born_charges_e": [{"site": "Ba1", "mean": 2.66, "tensor": [[2.81, 0, 0], [0, 2.37, 0], [0, 0, 2.79]]}, {"site": "Ba2", "mean": 2.79, "tensor": [[2.68, 0, 0], [0, 3.03, 0.02], [0, -0.17, 2.67]]}, {"site": "Ti", "mean": 5.8, "tensor": [[6.25, 0, 0], [0, 5.49, 0.05], [0, 0.15, 5.66]]}, {"site": "O1", "mean": -2.9, "tensor": [[-2.05, 0, 0], [0, -4.61, 0], [0, 0, -2.06]]}, {"site": "O2", "mean": -2.77, "tensor": [[-2.15, 0, 0], [0, -3.99, -0.13], [0, -0.25, -2.16]]}, {"site": "O3", "mean": -2.85, "tensor": [[-3.58, -0.02, 1.45], [0, -1.7, -0.01], [1.31, 0.02, -3.27]]}], "infrared_active_frequencies_cm-1": [79, 97, 97, 128, 138, 162, 166, 176, 181, 215, 231, 255, 256, 269, 287, 294, 308, 318, 319, 339, 459, 461, 477, 494, 515, 600, 616], "permittivity_that_each_adds": [0.01, 0.02, 0.03, 0.29, 0.9, 6.17, 3.04, 0.03, 2.04, 7.33, 1.22, 2.19, 0.01, 0.81, 1.99, 0.3, 0.01, 0.0, 3.99, 0.0, 0.04, 0.0, 0.19, 0.0, 0.18, 0.0, 0.0], "other_optical_frequencies_cm-1": [79, 175, 225, 280, 321, 462], "highest_polar_longitudinal_frequency_cm-1": 657}, "structure": {"cell": {"a": 5.697, "b": 21.234, "c": 5.714}, "sites": [["Ba", "4a", 0, 0, 0], ["Ba", "8c", 0, 0.1835, 0.0013], ["Ti", "8c", 0, 0.0949, 0.4881], ["O", "4a", 0, 0, 0.515], ["O", "8c", 0, 0.1861, 0.5145], ["O", "16e", 0.2449, 0.0945, 0.266]], "relaxed_in": "r²SCAN", "starting_structure": "a calculated one from the Materials Project"}, "ground_state": {"method": "r²SCAN", "program": "dft", "energy_above_hull_meV_per_atom": 5, "magnetic_order": "none"}, "notes_on_the_results": {"notes": ["Of the 30.8 that the ions add to the mean permittivity, 7.33 comes from the vibration at 215 cm⁻¹ (kinetic energy 70% Ti and 26% O), 6.17 from that at 162 cm⁻¹ (60% O and 31% Ba) and 3.99 from that at 319 cm⁻¹ (50% Ti and 48% O). The lowest vibration that adds 0.1 or more is at 128 cm⁻¹ (92% Ba), and adds 0.29. The polar vibrations' mean frequency, weighted by what each adds and taken over inverse squares, is 200 cm⁻¹.", "The lowest optical vibration's kinetic energy is 84% Ba and 10% Ti, and the highest one's 99% O."]}, "run_times": {"this_property": ["r²SCAN DFPT Γ-point phonons, permittivity and Born charges with their ground state (12 atoms, 96 k-points, 192-point k-mesh for the field's response in a reduced basis): 5.5 min on 16 vCPUs (AMD EPYC)."]}}